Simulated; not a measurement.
{"formula": "Ba2Ag7In12", "space_group": "P-6", "property": "plasma frequency and Fermi velocity", "method": {"name": "r²SCAN", "program": "The DFT code and BoltzTraP2 26.3.1", "known_error": "In our tests on 28 metals, its plasma frequencies missed the measured ones by 13% in the median and were mostly too high, most of all in the magnets Fe and FeSn, at 1.7 and 2.6 times the measured."}, "notes": ["BoltzTraP2 interpolated the bands from 880 irreducible k-points. The sums over the Fermi surface are at 300 K, without spin–orbit coupling. The plasma frequency is Drude's, unscreened. All electrons are taken to have one mean free path λ, which isn't calculated. Correlations that make electrons heavier are left out."], "structure": {"cell": {"a": 11.34, "c": 4.627}, "sites": [["Ba", "1a", 0, 0, 0], ["Ba", "1d", "1/3", "2/3", 0.5], ["Ag", "1e", "2/3", "1/3", 0], ["Ag", "3j", 0.0562, 0.452, 0], ["Ag", "3k", 0.2515, 0.2259, 0.5], ["In", "3j", 0.1187, 0.7282, 0], ["In", "3j", 0.3799, 0.1897, 0], ["In", "3k", 0.0354, 0.2807, 0.5], ["In", "3k", 0.5425, 0.4283, 0.5]], "relaxed_in": "r²SCAN", "starting_structure": "a calculated one from the Alexandria database"}, "values": {"plasma_frequency_eV": 3.69, "rms_fermi_velocity_1e5_m_per_s": 5.83, "resistivity_times_mean_free_path_1e-16_ohm_m2": 22.3, "lowest_plasma_frequency_eV": 3.27, "highest_plasma_frequency_eV": 4.42, "resistivity_times_mean_free_path_along_best_axis_1e-16_ohm_m2": 15.9, "resistivity_times_mean_free_path_along_worst_axis_1e-16_ohm_m2": 27.9}, "ground_state": {"method": "r²SCAN", "program": "dft", "energy_above_hull_meV_per_atom": 56, "magnetic_order": "none"}, "notes_on_the_results": {"notes": ["The plasma frequency is 3.27 eV in the ab plane and 4.42 along c, with a root mean square of 3.69. On their own k-mesh, these sums have 0.38 states per eV and atom at the Fermi level.", "The resistivity times λ is 27.9 × 10⁻¹⁶ Ω m² in the ab plane and 15.9 along c, with a harmonic mean of 22.3."]}, "run_times": {"this_property": ["r²SCAN single point with band energies, 10 runs (21 atoms, 144 k-points): from 21 s (bands at 64 k-points) to 6.0 min (bands at 320 k-points) on 16 vCPUs, summing to 26 min.", "BoltzTraP2, band interpolation and Boltzmann transport, 5 runs (21 atoms, 13 bands): from 3 s (24 irreducible k-points) to 7 s (880 irreducible k-points) on 4 vCPUs (AMD EPYC), summing to 20 s.", "Together these used 7.0 vCPU-hours."]}}